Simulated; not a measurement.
{"formula": "SiS2", "space_group": "P2_1/c", "property": "point defect", "of": {"defect": "interstitial H"}, "method": {"name": "r²SCAN+rVV10 supercell at one k-point, searched from several starting structures in PBEsol, corrected for its size, and set against HSE06's band edges", "program": "VASP 6.6.1, with our DFT code for the band edges and the permittivity, and pydefect 0.10.1 for the correction", "known_error": "Hydrogen's levels were 0.07 eV from measured ones on average in eight semiconductors, though in wide gaps it came out deep where a shallow state is also seen; formation energies were 0.5 eV off for Schottky and Frenkel pairs, nearly all in halides, and a like calculation of neutral oxygen vacancies was 0.8 eV off."}, "notes": ["Charges from +1 to −1 were calculated, in a supercell of 48 atoms whose images lie 10.8 Å apart. There, at one mean-value k-point, away from Γ, VASP relaxed 13 defect structures with PBEsol, and then, with r²SCAN+rVV10, the best at each charge that the defect held. A relaxation stops, often at its first step in the second functional, once it is predicted to gain under 4 meV more in the first or 8 meV in the second, and that gain is counted. One that runs out of steps may have up to 50 meV left. The size correction (after Kumagai and Oba) uses a static permittivity of 4.1 to 6.7 by axis.", "Only its likeliest places were calculated, so a lower one may have been missed. Only the nearest neighbours are listed, so longer bonds may be left out. HSE06 often makes so wide a gap too narrow, by a few tenths of an eV or, in the widest, by over 2 eV, so levels may lie further from one edge or both than is given, and one just inside the true gap may be missed. The edges' error also passes into the formation energies of charged states, and of those with a shallow or localised carrier.", "The remaining notes are on the crystal's structure and ground state.", "The gap in r²SCAN+rVV10 is typically 20 to 30% too narrow, by our tests."], "values": {"host_band_gap_eV": 4.08, "stable_charges": [1, -1], "transition_levels": [{"charges": "+1/-1", "above_valence_band_eV": 2.38, "below_conduction_band_eV": 1.71}], "formation_energy_with_fermi_level_at_valence_band_top_eV": {"+1": -0.32, "0": 2.77, "-1": 4.43}, "formation_energy_with_fermi_level_in_mid_gap_eV": 1.73, "growth_for_these_energies": {"favours_the_defect": "most", "chemical_potentials_from_elements_at_0_K_eV": {"H": -0.71}, "in_equilibrium_with": ["H₂ gas at 1000 K and 1 bar"]}}, "structure": {"cell": {"a": 6.192, "b": 7.814, "c": 5.843, "beta": 103.78}, "sites": [["Si", "4e", 0.1223, 0.1352, 0.1171], ["S", "4e", 0.2286, 0.6065, 0.5115], ["S", "4e", 0.2521, 0.1412, 0.4903]], "relaxed_in": "r²SCAN+rVV10", "starting_structure": "a calculated one from the Materials Project"}, "ground_state": {"method": "r²SCAN+rVV10", "program": "our DFT code", "energy_above_hull_meV_per_atom": 0, "magnetic_order": "none"}, "notes_on_the_results": {"notes": ["Aligned by the mean electrostatic potential, HSE06's valence-band top lies 0.45 eV below r²SCAN+rVV10's, and its conduction-band bottom 0.25 eV above r²SCAN+rVV10's, whose gap is 3.38 eV with the supercell's settings. Unless it is said below, a deep level stays put while those edges move, so its depth changes by that edge's shift.", "The level (+1/−1) takes more than one electron at once (negative U), and there the charge 0 lies 0.72 eV higher.", "At a charge of +1, it has 1 S at 1.36 Å. At a charge of −1, it has 1 Si at 1.48 Å.", "H₂ is taken as no richer than at 1000 K and 1 bar, and all else is at 0 K. Steam and hydrogen's other gaseous compounds are counted only as solids at 0 K, so in a crystal that hydrogen reduces easily the true formation energy is higher. With the Fermi level less than 0.32 eV above the valence-band top its energy is below zero, so it would form until it had pushed the Fermi level back."]}, "run_times": {"this_property": ["Our DFT code, r²SCAN single point, 2 runs (12 atoms): 7 s (36 k-points) and 8 s (150 k-points) on 4 vCPUs.", "Our DFT code, r²SCAN single point with band energies, 3 runs (12 atoms): from 8 s (36 k-points, bands at 20 k-points) to 20 s (36 k-points, bands at 109 k-points) on 4 vCPUs (Intel Xeon), summing to 38 s.", "Our DFT code, HSE06 single point with band energies (12 atoms, 20 k-points, bands at 5 k-points): 48 s on 16 vCPUs (AMD EPYC).", "Our DFT code, r²SCAN DFPT Γ-point phonons, permittivity and Born charges with their ground state (12 atoms, 36 k-points, further k-points of its own for the field's response): 50 s on 4 vCPUs (Intel Xeon 6975P-C).", "pydefect, finite-size charge corrections, 13 runs: 2 s each on 4 vCPUs, summing to 26 s.", "Its runs, timed or not, include those on the perfect crystal, and any on an element, but not those behind its hull of competing phases."]}}